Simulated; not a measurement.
{"formula": "ZrSnF6", "space_group": "Fm-3m", "property": "refractive index and optical absorption", "method": {"name": "r²SCAN by independent particles, moved to HSE06's gap, without excitons, local fields, phonons or spin–orbit coupling", "program": "dft", "known_error": "In our tests on 54 crystals with direct gaps over 1.2 eV, it missed the refractive index measured below the gap by 3% on average, while Abbe numbers were about a quarter too high, and absorption near the edge was often only half the measured."}, "notes": ["The onsets rest on HSE06's gap, which is too narrow in such halides, and leave out excitons, which lower a real edge and so take back part of that error. In our tests on five, that gap lay from 1.5 eV under the measured edge of absorption to 0.3 above it.", "The remaining notes are on the crystal's structure and ground state.", "The gap of a halide in r²SCAN is typically 25 to 35% too narrow, by our tests."], "caution": "Some of these results are doubtful; see the notes after them.", "values": {"refractive_index_at_long_wavelengths": 1.51, "electronic_permittivity": 2.29, "refractive_index_at_589_nm": 1.53, "abbe_number": 34, "onset_of_direct_absorption_at_1_per_μm_eV": 5.59, "onset_above_band_gap_eV": 0.02, "onset_of_direct_absorption_at_10_per_μm_eV": 5.94, "direct_absorption_at_589_nm_per_μm": 0, "efficiency_of_an_ideal_solar_cell_0.5_μm_thick_by_direct_absorption_percent": 0.0}, "structure": {"cell": {"a": 8.829}, "sites": [["Zr", "4a", 0, 0, 0], ["Sn", "4b", 0.5, 0.5, 0.5], ["F", "24e", 0.2285, 0, 0]], "relaxed_in": "r²SCAN", "starting_structure": "a calculated one from the Open Quantum Materials Database"}, "ground_state": {"method": "r²SCAN", "program": "dft", "energy_above_hull_meV_per_atom": 82, "magnetic_order": "none"}, "notes_on_the_results": {"notes": ["Every transition is moved up by 0.93 eV, which makes the least direct gap 5.57 eV, as in HSE06. That is also its band gap.", "The transition across r²SCAN's least direct gap, at L, is weak: its Kane energy 2|p|²/m is 0.63 eV, as a mean over polarisations. The first transition at that point whose mean Kane energy is 1 eV or more lies 0.98 eV higher.", "Up to 13 eV, the mean ε₂, smoothed, has 5 peaks, of which the lowest in energy and the most prominent are 0.73 at 6.1 eV, 5.6 at 6.8 eV, 5.6 at 9.3 eV and 2.7 at 10.5 eV.", "Spin–orbit coupling, which is left out, narrows the least direct gap by 0.07 eV, and may move the onsets by as much.", "The remaining notes are on the crystal's structure and ground state.", "The crystal lies 82 meV per atom above another structure of this formula, a measured one (COD 1567866) in space group P2/c."]}, "run_times": {"this_property": ["HSE06 single point with band energies (8 atoms, 3×3×3 k-mesh, bands at 1 k-point): 11 s on 16 vCPUs (AMD EPYC).", "r²SCAN single point with independent-particle optics, 2 runs (8 atoms, 5×5×5 k-mesh): 7 s (1 k-point for the optics, 25 empty bands) and 32 s (39 empty bands) on 4 vCPUs.", "Together these used 5.5 vCPU-minutes."]}}